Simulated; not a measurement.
{"formula": "Y4GaPTe2", "space_group": "P2/m", "property": "plasma frequency and Fermi velocity", "method": {"name": "r²SCAN+rVV10", "program": "The DFT code and BoltzTraP2 26.3.1", "known_error": "In our tests on 28 metals, its plasma frequencies missed the measured ones by 13% in the median and were mostly too high, most of all in the magnets Fe and FeSn, at 1.7 and 2.6 times the measured."}, "notes": ["BoltzTraP2 interpolated the bands from 732 irreducible k-points. The sums over the Fermi surface are at 300 K, without spin–orbit coupling. The plasma frequency is Drude's, unscreened. All electrons are taken to have one mean free path λ, which isn't calculated. Correlations that make electrons heavier are left out."], "values": {"plasma_frequency_eV": 2.16, "rms_fermi_velocity_1e5_m_per_s": 4.58, "resistivity_times_mean_free_path_1e-16_ohm_m2": 50.7, "lowest_plasma_frequency_eV": 1.89, "highest_plasma_frequency_eV": 2.35, "resistivity_times_mean_free_path_along_best_axis_1e-16_ohm_m2": 41.9, "resistivity_times_mean_free_path_along_worst_axis_1e-16_ohm_m2": 63.7}, "structure": {"cell": {"a": 7.294, "b": 4.125, "c": 7.461, "beta": 108.41}, "sites": [["Y", "2m", 0.2625, 0, 0.7849], ["Y", "2n", 0.2431, 0.5, 0.2237], ["Ga", "1a", 0, 0, 0], ["P", "1e", 0.5, 0.5, 0], ["Te", "1f", 0, 0.5, 0.5], ["Te", "1g", 0.5, 0, 0.5]], "relaxed_in": "r²SCAN+rVV10", "starting_structure": "a calculated one from the Alexandria database"}, "ground_state": {"method": "r²SCAN+rVV10", "program": "dft", "energy_above_hull_meV_per_atom": 40, "magnetic_order": "none"}, "notes_on_the_results": {"notes": ["The plasma frequency is 2.35 eV at 9° from [10−1], 2.23 along b and 1.89 at 7° from [101], with a root mean square of 2.16. On their own k-mesh, these sums have 0.23 states per eV and atom at the Fermi level.", "The resistivity times λ is 41.9 × 10⁻¹⁶ Ω m² along b, 51.1 at 12° from [10−1] and 63.7 at 11° from [101], with a harmonic mean of 50.7."]}, "run_times": {"this_property": ["r²SCAN+rVV10 single point with band energies, 5 runs (8 atoms, 240 k-points): from 9 s (bands at 100 k-points) to 19 s (bands at 732 k-points) on 16 vCPUs (AMD EPYC), summing to 69 s.", "BoltzTraP2, band interpolation and Boltzmann transport, 3 runs (8 atoms, 5 bands): from 3 s (100 irreducible k-points) to 5 s (275 irreducible k-points) on 4 vCPUs (Intel Xeon), summing to 12 s.", "Together these used 19 vCPU-minutes."]}}